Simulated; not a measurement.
{"formula": "Cs3AlTe3", "space_group": "P2_1/c", "property": "orbital make-up of the electronic states", "method": {"name": "r²SCAN+rVV10, with Löwdin's projections of the states", "program": "our DFT code", "known_error": "In our tests on 61 crystals, our DFT code and VASP agreed within 0.05 eV on a centre and 1 point on a share nine times in ten, but another choice of orbitals often changes a share by 10 to 60% of itself, and typically moves a centre by 0.1 eV, or by 0.3 for an early metal's d and 0.7 for a metal's p."}, "notes": ["Our DFT code projects the states on free atoms' orbitals, made orthogonal by Löwdin's method, and our own script averages over energy, so counts and shares are approximate.", "A shell's centre is the mean energy of the middle 80% of its filled states, over all its element's atoms, and its marks are the means around their 10% and 90% points. Its count includes its share of the bonds, so a formally empty shell has one too.", "Energies are from the valence-band top, and states are counted down to −17 eV. A shell may have gaps between its marks, so its centre is a mean and needn't be a level. Weight in a distant band can pull a mark far out, and the centre too.", "The shares of the highest filled and the lowest empty state are means over any states that are degenerate with them. Those within 0.3 eV can differ, since a flatter band nearby can outweigh that state.", "The empty d shell of Cs isn't projected on, so the other atoms' shares take in part of that weight.", "These states are calculated without spin–orbit coupling, which would split Cs 5p and Te 5p.", "The remaining notes are on the crystal's structure and ground state.", "The gap in r²SCAN+rVV10 is typically 20 to 30% too narrow, by our tests.", "With spin–orbit coupling a gap in r²SCAN+rVV10 is usually too narrow, so it needn't be nearer the real one than the gap without."], "caution": "Some of these results are doubtful; see the notes after them.", "values": {"filled_shells": {"Cs 5p": {"electrons_per_atom": 6.0, "centre_eV": -8.38, "lower_mark_eV": -8.7, "upper_mark_eV": -8.2}, "Al 3p": {"electrons_per_atom": 1.9, "centre_eV": null, "lower_mark_eV": null, "upper_mark_eV": -1.4}, "Te 5s": {"electrons_per_atom": 1.7, "centre_eV": -9.75, "lower_mark_eV": -10.7, "upper_mark_eV": -6.9}, "Te 5p": {"electrons_per_atom": 4.9, "centre_eV": -1.0, "lower_mark_eV": -3.1, "upper_mark_eV": -0.2}}, "shares_within_0.3_eV_of_the_valence_band_top_percent": {"Te 5p": 95, "the rest": 5}, "shares_within_0.3_eV_of_the_conduction_band_bottom_percent": {"Te 5p": 22, "Al 3p": 10, "Te 5s": 2, "the rest": 66}, "shares_of_the_highest_filled_state_percent": {"Te 5p": 95, "the rest": 5}, "shares_of_the_lowest_empty_state_percent": {"Te 5p": 21, "Al 3p": 5, "the rest": 74}}, "structure": {"cell": {"a": 9.04, "b": 14.28, "c": 11.875, "beta": 125.96}, "sites": [["Cs", "4e", 0.1239, 0.1232, 0.4896], ["Cs", "4e", 0.1445, 0.0825, 0.8861], ["Cs", "4e", 0.3795, 0.6853, 0.5879], ["Al", "4e", 0.4304, 0.0602, 0.3401], ["Te", "4e", 0.1405, 0.1659, 0.1925], ["Te", "4e", 0.3595, 0.6099, 0.8887], ["Te", "4e", 0.3865, 0.5634, 0.2656]], "relaxed_in": "r²SCAN+rVV10", "starting_structure": "a measured one from the Crystallography Open Database"}, "ground_state": {"method": "r²SCAN+rVV10", "program": "our DFT code", "energy_above_hull_meV_per_atom": 0, "magnetic_order": "none"}, "notes_on_the_results": {"notes": ["Part of Al 3p lies far down, among the s bands, which pull its lower mark down to −10.1 eV, and can pull its centre too, which comes out at −4.22 eV, so neither is given as a value.", "The highest energy at which Cs 5p holds most of the states is −8.06 eV, and the next band begins 3.60 eV above that.", "The rest of the states lies in shells that aren't named, such as most elements' outer s, or in no orbital, as between the atoms. At the conduction-band bottom it is so large that the named shells are a poor description. Most metals' empty p shells aren't projected on, so their neighbours' counts and shares take in part of that weight.", "The remaining notes are on the crystal's structure and ground state.", "The ground state's band edges weren't searched for again with spin–orbit coupling, so its gap with that may be too wide."]}, "run_times": {"this_property": ["Our DFT code, r²SCAN+rVV10 single point with density of states (28 atoms, 3×3×3 k-mesh, 168-point k-mesh for the density of states): 3.8 min on 16 vCPUs (AMD EPYC)."]}}